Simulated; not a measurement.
{"formula": "KNa2P3O6N3H3·2H2O", "space_group": "P-1", "property": "orbital make-up of the electronic states", "method": {"name": "r²SCAN, with Löwdin's projections of the states", "program": "our DFT code", "known_error": "In our tests on 61 crystals, our DFT code and VASP agreed within 0.05 eV on a centre and 1 point on a share nine times in ten, but another choice of orbitals often changes a share by 10 to 60% of itself, and typically moves a centre by 0.1 eV, or by 0.3 for an early metal's d and 0.7 for a metal's p."}, "notes": ["Our DFT code projects the states on free atoms' orbitals, made orthogonal by Löwdin's method, and our own script averages over energy, so counts and shares are approximate.", "A shell's centre is the mean energy of the middle 80% of its filled states, over all its element's atoms, and its marks are the means around their 10% and 90% points. Its count includes its share of the bonds, so a formally empty shell has one too.", "What a shell has below the lowest energy that is counted, as in the 2s bands of N, O and F, is left out, so its count can be short.", "Energies are from the valence-band top, and states are counted down to −12 eV, or −17 for K 3p. A shell may have gaps between its marks, so its centre is a mean and needn't be a level. Weight in a distant band can pull a mark far out, and the centre too.", "The shares of the highest filled and the lowest empty state are means over any states that are degenerate with them. Those within 0.3 eV can differ, since a flatter band nearby can outweigh that state.", "The remaining notes are on the crystal's structure and ground state.", "The gap in r²SCAN is typically 20 to 30% too narrow, by our tests."], "caution": "Some of these results are doubtful; see the notes after them.", "structure": {"cell": {"a": 7.904, "b": 7.984, "c": 8.479, "alpha": 76.31, "beta": 83.3, "gamma": 77.03}, "sites": [["K", "2i", 0.1199, 0.214, 0.4502], ["Na", "2i", 0.3508, 0.3477, 0.0055], ["Na", "2i", 0.4277, 0.4863, 0.3342], ["P", "2i", 0.0518, 0.6643, 0.151], ["P", "2i", 0.2493, 0.7904, 0.8449], ["P", "2i", 0.2883, 0.9111, 0.1398], ["O", "2i", 0.1399, 0.3226, 0.8024], ["O", "2i", 0.1781, 0.4961, 0.2089], ["O", "2i", 0.1968, 0.8813, 0.6748], ["O", "2i", 0.2605, 0.0892, 0.1794], ["O", "2i", 0.269, 0.5568, 0.5647], ["O", "2i", 0.4004, 0.6371, 0.8659], ["O", "2i", 0.4446, 0.7722, 0.1964], ["O", "2i", 0.4531, 0.1959, 0.5109], ["N", "2i", 0.0737, 0.7194, 0.9468], ["N", "2i", 0.1091, 0.8272, 0.2182], ["N", "2i", 0.2875, 0.9416, 0.9364], ["H", "2i", 0.0048, 0.927, 0.2264], ["H", "2i", 0.0416, 0.2149, 0.1026], ["H", "2i", 0.2218, 0.4769, 0.658], ["H", "2i", 0.2457, 0.6717, 0.5924], ["H", "2i", 0.2573, 0.0702, 0.8759], ["H", "2i", 0.4439, 0.8707, 0.5368], ["H", "2i", 0.4838, 0.1976, 0.6192]], "relaxed_in": "r²SCAN", "starting_structure": "a calculated one from the Materials Project"}, "values": {"filled_shells": {"K 3p": {"electrons_per_atom": 6.0, "centre_eV": -11.49, "lower_mark_eV": -11.5, "upper_mark_eV": -11.5}, "P 3p": {"electrons_per_atom": 1.3, "centre_eV": -5.39, "lower_mark_eV": -8.2, "upper_mark_eV": -2.5}, "O 2p": {"electrons_per_atom": 5.1, "centre_eV": -2.52, "lower_mark_eV": -6.0, "upper_mark_eV": -0.9}, "N 2p": {"electrons_per_atom": 4.4, "centre_eV": -4.07, "lower_mark_eV": -8.7, "upper_mark_eV": -0.2}, "H 1s": {"electrons_per_atom": 0.4, "centre_eV": -6.73, "lower_mark_eV": -8.4, "upper_mark_eV": -3.7}}, "shares_within_0.3_eV_of_the_valence_band_top_percent": {"N 2p": 67, "O 2p": 29, "P 3p": 1, "the rest": 3}, "shares_within_0.3_eV_of_the_conduction_band_bottom_percent": {"H 1s": 12, "O 2p": 2, "N 2p": 1, "P 3p": 1, "the rest": 84}, "shares_of_the_highest_filled_state_percent": {"N 2p": 73, "O 2p": 23, "P 3p": 1, "the rest": 3}, "shares_of_the_lowest_empty_state_percent": {"H 1s": 12, "O 2p": 1, "the rest": 87}}, "ground_state": {"method": "r²SCAN", "program": "our DFT code", "energy_above_hull_meV_per_atom": 62, "magnetic_order": "none"}, "notes_on_the_results": {"notes": ["The highest energy at which K 3p holds most of the states is −11.41 eV, and the next band begins 2.40 eV above that.", "The rest of the states lies in shells that aren't named, such as most elements' outer s, or in no orbital, as between the atoms. At the conduction-band bottom it is so large that the named shells are a poor description. Most metals' empty p shells aren't projected on, so their neighbours' counts and shares take in part of that weight."]}, "run_times": {"this_property": ["Our DFT code, r²SCAN single point with density of states (48 atoms, 48 k-points, 448-point k-mesh for the density of states): 2.3 min on 16 vCPUs (AMD EPYC)."]}}